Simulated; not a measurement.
{"formula": "Mn3OF5", "space_group": "P2/m", "property": "relaxed structure and formation energy", "method": {"name": "r²SCAN+U (U = 1.7 eV on Mn)", "program": "dft", "known_error": "On oxides and halides with a U in our tests, it missed measured formation enthalpies by 0.03 eV per atom and volumes by 1% on average. Its competing phases and elements may have used any of our builds. Put on one zero, their energies agreed within 0.13 meV per atom in nine of ten, but about one magnetic run in fifty ended in another state."}, "notes": ["A learned potential took the relaxation's first steps, and DFT finished it. No distortion of lower symmetry was looked for, except any that an order of spins or orbitals brings, so the crystal may be unstable against one.", "The hull is built from a list of measured and predicted phases of these elements, in the same method. Most of those were relaxed by a learned potential and then loosely by DFT, which in a few left the potential's cell as it was.", "The energies of the metals with a U, and of O₂, F₂ and Cl₂, each have a shift that is fitted to measured formation enthalpies.", "In our tests on fluorides of Cr and Co, the method favoured the metal's higher valence by about 0.2 eV per metal atom, which bears on the energy above the hull.", "A label such as Mn1 counts that element's sites, in the structure's order.", "The formation energy is relative to Mn's fitted energy, O₂'s fitted energy and F₂'s fitted energy.", "Its gap is called direct or indirect in the zone of the magnetic cell, which is twice as large as the crystal's primitive cell and folds its bands.", "In our tests on five chlorides and bromides, the gap in r²SCAN with a U was up to 1.5 eV too narrow. We have tested no fluoride, whose gap may be several eV too narrow.", "r²SCAN+U can choose the wrong magnetic order, or give one to a crystal that really has none."], "caution": "Some of these results are doubtful; see the notes after them.", "structure": {"cell": {"a": 4.879, "b": 3.158, "c": 14.548, "beta": 92.53}, "sites": [["Mn", "1a", 0, 0, 0], ["Mn", "1h", 0.5, 0.5, 0.5], ["Mn", "2m", 0.0164, 0, 0.672], ["Mn", "2n", 0.4781, 0.5, 0.825], ["O", "2m", 0.3027, 0, 0.7669], ["F", "2m", 0.2928, 0, 0.43], ["F", "2m", 0.3152, 0, 0.1083], ["F", "2n", 0.1896, 0.5, 0.2684], ["F", "2n", 0.1935, 0.5, 0.598], ["F", "2n", 0.2075, 0.5, 0.9394]], "relaxed_in": "r²SCAN+U (U = 1.7 eV on Mn)", "before_relaxation": {"source": "a calculated one from the Materials Project", "space_group": "P2/m", "cell": {"a": 4.951, "b": 3.222, "c": 14.805, "beta": 92.49}, "sites": [["Mn", "1a", 0, 0, 0], ["Mn", "1h", 0.5, 0.5, 0.5], ["Mn", "2m", 0.0158, 0, 0.6722], ["Mn", "2n", 0.4761, 0.5, 0.8253], ["O", "2m", 0.3029, 0, 0.7665], ["F", "2m", 0.2927, 0, 0.4309], ["F", "2m", 0.319, 0, 0.1071], ["F", "2n", 0.1881, 0.5, 0.2683], ["F", "2n", 0.1956, 0.5, 0.5991], ["F", "2n", 0.2005, 0.5, 0.9379]]}}, "values": {"formation_energy_eV_per_atom": -2.721, "energy_above_hull_meV_per_atom": 46, "band_gap_eV": 0.23, "gap_is_direct": false, "least_direct_gap_eV": 0.47, "density_g_per_cm3": 4.09, "volume_Å3_per_atom": 12.44, "magnetic_order": "antiferromagnetic", "kind_of_order_is_decided_in_this_method": true, "net_moment_μB_per_formula_unit": 0.0, "dimensions_of_bonding": 3, "is_polar": false, "nearest_neighbours_Å": {"Mn–O": 1.92, "Mn–F": 2.07}, "neighbours": {"Mn1 and Mn2": "6 F at 2.09 to 2.15 Å [MnF₆ octahedron, angles 82 to 98°]", "Mn3": "1 O at 1.92 Å and 5 F (1 at 2.07, 2 at 2.08 and 2 at 2.12 Å) [MnOF₅ octahedron, angles 82 to 99°]", "Mn4": "2 O at 1.97 Å and 4 F (2 at 2.09, 1 at 2.16 and 1 at 2.17 Å) [MnO₂F₄ octahedron, angles 78 to 107°]", "O": "3 Mn (1 at 1.92 and 2 at 1.97 Å)", "F1, F2, F3, F4 and F5": "3 Mn at 2.07 to 2.17 Å"}, "shortest_distances_of_other_pairs_Å": {"Mn–Mn": 3.16}, "lowest_mixture_of_other_formulas": [{"formula": "MnF2", "space_group": "P4_2/mnm", "share_of_atoms": 0.833, "formation_energy_eV_per_atom": -2.953, "structure_is_from": "the Materials Project"}, {"formula": "MnO2", "space_group": "P4_2/mnm", "share_of_atoms": 0.167, "formation_energy_eV_per_atom": -1.836, "structure_is_from": "the Materials Project"}], "energy_above_that_mixture_meV_per_atom": 46}, "notes_on_the_results": {"notes": ["Through their 6 F, Mn1 and Mn2 each share edges with 2 Mn, and corners with 8 Mn (Mn–F–Mn 130 to 132°). Through its 1 O and 5 F, Mn3 shares edges with 2 Mn, and corners with 8 Mn (Mn–O/F–Mn 127 to 132°). Through its 2 O and 4 F, Mn4 shares edges with 2 Mn, and corners with 8 Mn (Mn–O/F–Mn 127 to 131°).", "Another structure of this formula, one from the Materials Project in space group C2/m, lies 24 meV per atom below the crystal. That structure has a formation energy of −2.746 eV per atom and 12.5 Å³ per atom, and is listed with 18 atoms in its primitive cell. On its own mesh of k-points, that structure's gap is 1.2 eV in r²SCAN+U (a full calculation may find another magnetic order, and a gap that differs by about 1 eV).", "Occupations of the d shells' natural orbitals, out of 1 for each spin, with U = 1.7 eV on Mn: Mn1, majority 1.00 × 3, 0.99, 0.98 and minority 0.08, 0.07, 0.02 × 3; Mn2, majority 1.00 × 3, 0.99 × 2 and minority 0.07 × 2, 0.03, 0.02 × 2; Mn3, majority 1.00 × 2, 0.99 × 2, 0.80 and minority 0.12, 0.08, 0.05, 0.04, 0.03; Mn4, majority 1.00 × 2, 0.99, 0.98, 0.71 and minority 0.14, 0.09, 0.05, 0.04 × 2.", "The electrons with a U may settle in several states, and this is the lowest that a search found in this cell."]}, "run_times": {"relaxation_and_ground_state": ["The learned potential PET-OMat, first guess at the structure, which DFT may not use (18 atoms): 12 s on 4 vCPUs (Intel Xeon).", "r²SCAN+U single point, 4 runs (spin-polarised): from 11 s (36 atoms, 12 k-points, light settings) to 34 s (18 atoms, 48 k-points) on 4 vCPUs, summing to 81 s.", "r²SCAN+U single point, 54 runs (spin-polarised): from 5 s (18 atoms, 80 k-points, light settings) to 1.8 min (36 atoms, 216 k-points) on 16 vCPUs, summing to 21 min.", "r²SCAN+U search for the lowest filling of the orbitals, 2 runs (spin-polarised, light settings): 25 s (36 atoms, 10 k-points) and 2.2 min (18 atoms, 15 k-points) on 4 vCPUs.", "r²SCAN+U relaxation, 11 runs (spin-polarised): from 14 s (18 atoms, 168 k-points, 5 steps) to 84 s (36 atoms, 40 k-points, 10 steps) on 16 vCPUs, summing to 7.9 min.", "r²SCAN+U single point with band energies, 3 runs (36 atoms, 216 k-points, spin-polarised): from 1.7 min (bands at 116 k-points) to 2.2 min (bands at 59 k-points) on 16 vCPUs (Intel Xeon), summing to 5.7 min.", "Together these used 9.6 vCPU-hours."]}}